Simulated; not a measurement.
{"material": "amorphous SiO₂/largely crystalline HfO₂ with an oxide layer of 75% Sm and 25% Al", "family": "dipole layers between amorphous silica and largely crystalline hafnia", "design": {"dopant": "Sm", "codopant": "Al", "share": 25}, "added_cations_1e14_per_cm2": {"Al": 1.81, "Sm": 5.44}, "method": "Learned potentials made this structure. NEP89 quenched the two films, and PET-MAD relaxed them, and then, with every mass set to 25 u, melted the middle of the stack at 5000 K, held it at 3200 K for 4.5 ps, cooled it to 1400 K in 9 ps and then to 100 K, and relaxed it. r²SCAN in our DFT code at 500 eV (PAW, Γ point, dipole correction) then relaxed it for up to 12 steps, towards 0.12 eV/Å. Atoms tagged 0 stayed where the potentials put them, and those tagged 2 moved as one body. The undoped stacks' and crystalline oxides' values were calculated beforehand in our DFT code, with the same PAW files. A threshold shift is the vacuum step of a blank, which is the same stack with a layer of HfO₂, less this stack's. The learned potential is poor for open 4f shells, so it melted Y in place of Sm, and only the DFT relaxation tells the two apart. There Sm is trivalent, with its 4f electrons held in the core, so their levels are left out of the gap.", "check_against_measurements": "This method missed its check: for six elements, differences between mean shifts were 0.32 V off, where 0.25 was allowed and predicting no change gives 0.44. That supports a large change's direction, and not its size. The other quantities are unchecked. Measured with Al alone, in other stacks: +40 mV for each 10¹⁴/cm² (Suarez-Segovia et al., IEEE Electron Device Letters), and +0.12 V for 0.56 nm of its oxide (Zheng et al., IEEE Transactions on Electron Devices, 2022). No measured shift was compared for Sm.", "limits": "There is no silicon channel, gate metal or fixed charge, and the layer was put at the interface by hand. The potentials have no explicit long-range electrostatics. PET-MAD's energies favour large dipoles more than r²SCAN's do, so it probably exaggerates differences between layers. The slab's free faces can set its gap. The melt's height is fixed by an assumed volume for each oxide, which the added thickness mostly repeats.", "note": "This is one small glass. Its step scatters from glass to glass by 0.6 to 1.2 V, depending on the layer, so only the mean of many is a prediction. A state's shares are as our DFT code divides it among the atoms, and another division would give other shares.", "caution": "Some of these results are doubtful; see the notes after them.", "zero_of_the_shifts": "The blank only adds HfO₂ to HfO₂, which should shift nothing, yet its vacuum step lies 0.26 ± 0.05 V from that of the stack with no layer, for an unknown cause. So the zero of these shifts is unsure by about that much, and those from the blank were mostly more negative than the measured ones.", "threshold_shift_of_all_cells_V": {"mean": -0.41, "standard_error": 0.08, "cells": 128, "mean_from_the_stack_with_no_layer": -0.145}, "r2SCAN": {"vacuum_step_hafnia_less_silica_eV": -1.298, "slab_gap_eV": 4.316, "highest_filled_state_shares": {"Si": 0.02, "O": 0.95, "Hf": 0.01, "Sm": 0.02, "Al": 0.0}, "lowest_empty_state_shares": {"Si": 0.0, "O": 0.4, "Hf": 0.6, "Sm": 0.0, "Al": 0.0}, "threshold_shift_V": -0.395, "largest_force_left_eV_per_angstrom": 0.119, "dopants": {"Al": {"effective_coordination_number": 4.37, "oxygen_bond_angstrom": 1.816, "share_of_its_oxygens_on_Si": 0.33, "share_of_its_oxygens_on_Hf": 0.67}, "Sm": {"effective_coordination_number": 5.27, "oxygen_bond_angstrom": 2.316, "share_of_its_oxygens_on_Si": 0.58, "share_of_its_oxygens_on_Hf": 0.42}}, "Si_O_Si_bridges": 39, "oxygens_on_one_Si": 18, "O_O_bonds": 0}, "structure_from_the_learned_potentials": {"cell_angstrom": [10.5, 10.5, 29.0], "elements": "Si O O O O O Si O O O O O Si Si O Si O O O Si O O O Si O Si Si Si O O Si Si O Si Si Si O O O Si Si O Si O O Si O O O O O Si O Si O O O O Si O Si O Si O O O O O O O O O O O O O O O Hf Hf O O O O O Hf Hf Hf Hf O O O O O O O Hf O Hf Hf O Hf O Hf Hf O O O O O Hf O O O O O O Hf O O O Hf O O Hf Hf O Hf O O Hf O Hf Hf O Hf O O O O O O Hf Hf O Sm O Sm Sm O O Sm O Al Sm O O O Sm O Al O O O", "tags": "11011111001111111000010010000111011000100000100000101010101000101110011111122212122121211121221121222221222111211212211212111112221221221112221111111111111111111111", "positions_angstrom": [[0.248, 1.776, 11.578], [2.346, 5.15, 13.03], [5.498, 1.942, 7.664], [5.403, 8.738, 11.748], [0.393, 0.336, 12.224], [3.826, 7.841, 9.758], [2.609, 6.881, 9.281], [3.256, 2.01, 16.519], [8.62, 5.064, 6.565], [3.021, 6.167, 7.871], [4.078, 3.509, 11.844], [7.496, 4.24, 11.325], [5.326, 7.87, 10.377], [7.951, 2.909, 12.182], [2.595, 7.743, 12.657], [9.517, 5.138, 17.191], [5.888, 6.331, 10.555], [2.45, 4.68, 5.662], [6.457, 4.384, 7.894], [3.416, 8.642, 6.126], [3.221, 0.674, 7.304], [8.147, 5.743, 9.158], [1.993, 8.897, 6.922], [6.089, 3.212, 6.842], [2.331, 7.132, 17.61], [8.752, 9.887, 7.187], [2.376, 6.126, 6.356], [6.188, 8.374, 7.677], [5.011, 3.895, 5.839], [3.756, 1.727, 9.818], [1.948, 6.38, 12.062], [3.249, 2.19, 11.325], [9.232, 0.253, 5.887], [7.404, 5.682, 10.596], [3.751, 6.95, 16.735], [0.744, 7.982, 7.448], [3.233, 3.182, 7.657], [9.786, 8.64, 7.359], [1.186, 7.637, 8.984], [7.53, 5.58, 7.681], [8.826, 3.444, 6.466], [0.48, 1.343, 7.505], [0.002, 1.269, 5.945], [3.533, 9.895, 5.095], [2.372, 5.924, 10.557], [3.462, 3.5, 6.058], [7.404, 2.807, 5.994], [4.726, 8.61, 7.059], [8.807, 0.345, 8.506], [3.287, 2.171, 5.151], [0.357, 6.628, 12.071], [3.953, 1.818, 8.206], [9.625, 2.759, 12.324], [2.821, 0.724, 5.698], [4.968, 5.476, 13.455], [9.991, 2.781, 5.538], [9.7, 9.415, 15.201], [9.069, 2.975, 8.008], [9.328, 6.681, 12.614], [6.768, 6.92, 7.258], [9.789, 1.638, 8.565], [0.836, 6.633, 6.518], [3.779, 4.389, 13.197], [7.237, 9.408, 7.013], [3.574, 1.016, 12.397], [10.264, 1.801, 10.049], [1.681, 2.56, 11.476], [3.229, 7.18, 5.445], [1.272, 0.677, 5.184], [8.241, 6.739, 11.445], [7.574, 3.107, 13.774], [6.23, 8.621, 9.266], [1.071, 5.562, 19.717], [6.348, 5.504, 19.606], [9.287, 3.782, 18.234], [10.219, 5.364, 23.856], [2.162, 5.369, 23.895], [7.73, 3.621, 22.087], [2.771, 1.768, 18.577], [1.014, 0.114, 23.475], [4.183, 3.561, 18.233], [10.256, 3.613, 21.898], [2.163, 8.863, 23.895], [5.038, 1.029, 14.511], [4.963, 5.375, 23.836], [0.01, 0.003, 19.763], [3.594, 8.868, 22.36], [0.038, 3.613, 19.856], [2.596, 5.151, 18.533], [4.091, 0.054, 18.449], [4.965, 1.875, 23.838], [1.082, 8.67, 19.63], [10.256, 7.115, 21.899], [5.004, 7.12, 21.878], [1.194, 1.694, 19.991], [6.555, 2.12, 19.544], [8.847, 5.371, 22.383], [3.849, 7.849, 15.467], [8.846, 1.871, 22.382], [1.014, 7.116, 23.477], [7.732, 7.123, 22.087], [6.255, 0.123, 23.47], [4.963, 8.872, 23.834], [2.748, 8.945, 18.588], [1.015, 3.615, 23.477], [2.476, 0.115, 22.077], [5.004, 3.618, 21.882], [9.488, 6.55, 17.964], [8.305, 4.924, 16.167], [9.446, 0.364, 18.113], [6.256, 3.622, 23.47], [9.153, 1.926, 20.164], [8.852, 2.038, 16.073], [7.403, 5.373, 23.9], [3.786, 8.631, 20.249], [2.478, 3.618, 22.08], [10.219, 8.871, 23.854], [8.238, 1.925, 18.178], [3.993, 1.898, 20.254], [2.165, 1.864, 23.894], [7.303, 10.395, 14.123], [6.256, 7.123, 23.467], [5.935, 3.451, 15.862], [1.579, 0.083, 18.014], [2.945, 1.375, 14.586], [5.495, 7.321, 19.827], [6.717, 1.001, 17.236], [3.595, 1.868, 22.363], [7.406, 1.874, 23.905], [7.728, 0.124, 22.088], [5.389, 3.813, 19.838], [7.403, 8.874, 23.9], [3.594, 5.37, 22.362], [5.52, 0.329, 19.783], [2.475, 7.118, 22.075], [8.846, 8.874, 22.381], [9.167, 8.868, 20.284], [9.176, 5.32, 20.382], [3.794, 5.343, 20.151], [5.003, 0.121, 21.881], [10.223, 1.865, 23.851], [10.254, 0.111, 21.896], [10.078, 7.069, 19.786], [6.806, 1.626, 15.374], [1.01, 2.11, 14.763], [4.8, 7.638, 13.617], [4.698, 7.497, 17.963], [0.144, 0.507, 16.159], [6.988, 5.201, 14.606], [0.353, 4.838, 16.345], [1.59, 3.468, 18.396], [5.815, 0.355, 12.526], [6.897, 7.55, 14.452], [4.235, 3.553, 16.297], [0.798, 9.14, 13.421], [9.051, 5.461, 13.607], [7.198, 1.646, 11.585], [9.252, 8.191, 13.162], [9.967, 3.628, 14.738], [6.407, 9.06, 19.769], [8.17, 8.871, 14.419], [3.605, 3.466, 14.499], [2.001, 10.169, 14.903], [3.747, 5.335, 16.586]]}, "structure_after_r2SCAN": {"cell_angstrom": [10.5, 10.5, 29.0], "elements": "Si O O O O O Si O O O O O Si Si O Si O O O Si O O O Si O Si Si Si O O Si Si O Si Si Si O O O Si Si O Si O O Si O O O O O Si O Si O O O O Si O Si O Si O O O O O O O O O O O O O O O Hf Hf O O O O O Hf Hf Hf Hf O O O O O O O Hf O Hf Hf O Hf O Hf Hf O O O O O Hf O O O O O O Hf O O O Hf O O Hf Hf O Hf O O Hf O Hf Hf O Hf O O O O O O Hf Hf O Sm O Sm Sm O O Sm O Al Sm O O O Sm O Al O O O", "tags": "11011111001111111000010010000111011000100000100000101010101000101110011111122212122121211121221121222221222111211212211212111112221221221112221111111111111111111111", "positions_angstrom": [[0.356, 1.824, 11.534], [2.437, 5.072, 13.066], [5.498, 1.942, 7.664], [5.473, 8.757, 11.74], [0.473, 0.381, 12.176], [3.854, 7.787, 9.794], [2.618, 6.858, 9.293], [3.473, 1.94, 16.593], [8.62, 5.064, 6.565], [3.021, 6.167, 7.871], [4.201, 3.515, 11.884], [7.591, 4.301, 11.404], [5.362, 7.861, 10.396], [8.123, 2.969, 12.207], [2.793, 7.65, 12.643], [9.854, 5.054, 17.299], [5.979, 6.351, 10.613], [2.45, 4.68, 5.662], [6.457, 4.384, 7.894], [3.416, 8.642, 6.126], [3.221, 0.674, 7.304], [8.171, 5.726, 9.147], [1.993, 8.897, 6.922], [6.089, 3.212, 6.842], [2.643, 7.002, 17.803], [8.752, 9.887, 7.187], [2.376, 6.126, 6.356], [6.188, 8.374, 7.677], [5.011, 3.895, 5.839], [3.833, 1.732, 9.829], [2.066, 6.316, 12.093], [3.362, 2.207, 11.346], [9.232, 0.253, 5.887], [7.498, 5.71, 10.616], [4.026, 6.859, 16.875], [0.744, 7.982, 7.448], [3.233, 3.182, 7.657], [9.786, 8.64, 7.359], [1.206, 7.638, 8.988], [7.53, 5.58, 7.681], [8.826, 3.444, 6.466], [0.48, 1.343, 7.505], [0.002, 1.269, 5.945], [3.533, 9.895, 5.095], [2.368, 5.872, 10.554], [3.462, 3.5, 6.058], [7.404, 2.807, 5.994], [4.726, 8.61, 7.059], [8.807, 0.345, 8.506], [3.287, 2.171, 5.151], [0.497, 6.695, 12.195], [3.953, 1.818, 8.206], [9.796, 2.858, 12.293], [2.821, 0.724, 5.698], [5.06, 5.495, 13.519], [9.991, 2.781, 5.538], [9.917, 9.333, 15.244], [9.069, 2.975, 8.008], [9.423, 6.72, 12.633], [6.768, 6.92, 7.258], [9.789, 1.638, 8.565], [0.836, 6.633, 6.518], [3.912, 4.376, 13.258], [7.237, 9.408, 7.013], [3.704, 1.049, 12.433], [10.325, 1.831, 10.022], [1.798, 2.581, 11.433], [3.229, 7.18, 5.445], [1.272, 0.677, 5.184], [8.422, 6.754, 11.389], [7.762, 3.072, 13.81], [6.234, 8.615, 9.262], [1.485, 5.459, 19.893], [6.731, 5.378, 19.679], [9.642, 3.692, 18.332], [10.673, 5.264, 23.974], [2.616, 5.27, 24.013], [8.184, 3.522, 22.205], [3.116, 1.666, 18.694], [1.468, 0.015, 23.594], [4.511, 3.456, 18.327], [10.71, 3.514, 22.017], [2.617, 8.764, 24.014], [5.272, 0.987, 14.565], [5.418, 5.276, 23.955], [0.388, -0.091, 19.867], [4.048, 8.769, 22.479], [0.393, 3.526, 19.965], [2.973, 5.047, 18.688], [4.446, -0.036, 18.544], [5.419, 1.776, 23.957], [1.495, 8.576, 19.794], [10.71, 7.016, 22.017], [5.459, 7.021, 21.997], [1.591, 1.584, 20.111], [6.924, 2.006, 19.642], [9.301, 5.272, 22.501], [4.019, 7.872, 15.688], [9.301, 1.772, 22.501], [1.468, 7.017, 23.596], [8.186, 7.024, 22.206], [6.709, 0.024, 23.589], [5.418, 8.773, 23.953], [3.126, 8.84, 18.721], [1.47, 3.516, 23.596], [2.93, 0.016, 22.196], [5.458, 3.519, 22.001], [9.906, 6.454, 18.094], [8.602, 4.891, 16.31], [9.773, 0.284, 18.237], [6.711, 3.523, 23.588], [9.548, 1.844, 20.276], [9.103, 1.992, 16.156], [7.858, 5.274, 24.018], [4.213, 8.559, 20.361], [2.933, 3.519, 22.199], [10.673, 8.772, 23.973], [8.576, 1.837, 18.268], [4.388, 1.804, 20.359], [2.62, 1.765, 24.013], [7.548, 10.409, 14.192], [6.711, 7.024, 23.586], [6.166, 3.342, 15.968], [1.928, -0.038, 18.149], [3.201, 1.326, 14.62], [5.885, 7.198, 19.926], [7.042, 0.89, 17.331], [4.05, 1.769, 22.482], [7.861, 1.775, 24.023], [8.182, 0.025, 22.207], [5.76, 3.696, 19.932], [7.858, 8.775, 24.019], [4.049, 5.271, 22.481], [5.885, 0.203, 19.87], [2.93, 7.019, 22.194], [9.3, 8.775, 22.5], [9.584, 8.771, 20.4], [9.586, 5.219, 20.492], [4.213, 5.236, 20.281], [5.457, 0.022, 22.0], [10.678, 1.766, 23.97], [10.709, 0.012, 22.014], [10.508, 6.972, 19.91], [7.064, 1.544, 15.478], [1.28, 2.042, 14.737], [4.923, 7.709, 13.73], [5.034, 7.358, 18.076], [0.47, 0.415, 16.234], [7.141, 5.195, 14.775], [0.666, 4.757, 16.417], [1.931, 3.386, 18.524], [6.044, 0.387, 12.499], [7.07, 7.584, 14.589], [4.467, 3.461, 16.377], [0.955, 9.108, 13.337], [9.157, 5.51, 13.638], [7.44, 1.706, 11.534], [9.3, 8.239, 13.142], [10.214, 3.609, 14.745], [6.79, 8.939, 19.828], [8.354, 8.866, 14.505], [3.825, 3.437, 14.562], [2.29, 10.091, 14.862], [4.062, 5.254, 16.67]]}, "notes_on_the_results": {"known_limit": "Where our DFT code holds a lanthanide's 4f shell in the core, it uses pslibrary's PAW files with an added f projector. That projector was set by agreement with VASP, so a repeat in VASP isn't wholly independent. "}, "run_times": ["melt and quench of 2 cells with the learned potential PET-MAD, 64 runs (164 atoms): 2,030 to 4,439 s each on 4 vCPUs (AMD EPYC, Intel Xeon).", "r²SCAN relaxation in our DFT code, 128 runs (164 atoms): 111 to 1,265 s each on 16 vCPUs (AMD EPYC, Intel Xeon).", "HSE06 single point in our DFT code, 4 runs (164 atoms): 467 to 897 s each on 16 vCPUs (AMD EPYC, Intel Xeon)."]}